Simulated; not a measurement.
{"material": "amorphous Al₆₅La₃₅ oxide", "family": "amorphous high-κ oxides", "design": {"base": "Al", "second": "La", "second_percent": 35, "third": null, "third_percent": 0, "fourth": null, "fourth_percent": 0, "nitrogen": 0}, "nominal_atomic_percent": {"Al": 26.0, "La": 14.0, "O": 60.0}, "method": "One cell of this glass, which learned potentials quenched from the melt and DFT then relaxed. One cell's values scatter about the glass's. Springs kept the hot anions from pairing. So fast a quench leaves more disorder than a real glass has, and the composition may really crystallise or unmix. VASP then calculated the cells in r²SCAN+rVV10 at one k-point, without spin. A cell counts as relaxed if no force is over 0.15 eV/Å. A learned potential proposes how the ions follow a strain or a field, and directions in which it slides are pinned. That can leave one cell's modulus a fifth too high. The moduli are Voigt's averages, an upper bound. Neighbours are counted within 1.32 times the cation's usual distance to its three nearest anions, and their means are over the cations. The mean bond length averages each kind of bond's median. The formation energy is from the elements' crystals and molecules, whose runs had their own cutoff and k-meshes, with no correction. The electrons' responses are plain r²SCAN's. The spectrum is of independent electrons on a finer mesh, with the empty bands raised by HSE06's shift. Tauc's line is fitted where α is 30,000 to 200,000 per cm, and no gap is given where it ends well below the cells' lowest transitions. The index is at 633 nm, from ε∞ in a finite field, with that spectrum's dispersion.", "check_against_measurements": {"summary": "Against measurements on dense films and bulk glasses of oxides and oxynitrides, this method's mean error, and its root-mean-square error in a change, were: density 1% low and 5% (45 cases); Young's modulus 18% low and 21% (29 cases); index 1% high and 3% (34 cases); dielectric constant κ 3% low and 37% (76 cases); Tauc gap 13% low and 23% (31 cases, and 1 with no value). Over amorphous materials of all sorts, they were 1% high and 2% for 50 bond lengths, and 1% high and 13% for 53 coordination numbers. No formation energy or thermal conductivity was compared.", "properties": {"density": {"bar": "met", "least_change_taken_as_resolved": "12%"}, "Young's modulus": {"bar": "missed, with an error in a change of 21% (23% among films), against a bar of 11% and 64% for predicting no change", "least_change_taken_as_resolved": "26%"}, "refractive index": {"bar": "missed, with an error in a change of 4.1% among films, against a bar of 3.5% and 19% for predicting no change", "least_change_taken_as_resolved": "7%"}, "dielectric constant κ": {"bar": "missed, with an error in a change of 37% (45% among films), against a bar of 15% and 90% for predicting no change", "least_change_taken_as_resolved": "57%"}, "Tauc gap": {"bar": "missed, with an error in a change of 23%, against a bar of 9% and 39% for predicting no change", "least_change_taken_as_resolved": "26%"}, "mean bond length": {"bar": "missed, with an error in a change of 2.7% among films, against a bar of 2% and 22% for predicting no change", "least_change_taken_as_resolved": "4%"}, "mean coordination number": {"bar": "missed, with an error in a change of 13% (15% among films), against a bar of 10% and 69% for predicting no change", "least_change_taken_as_resolved": "17%"}}}, "atoms_in_the_cell": {"Al": 26, "La": 14, "O": 60}, "density_g_per_cm3": 4.543, "youngs_modulus_gpa": 114.021, "mean_coordination": 5.35, "mean_bond_length_angstrom": 2.122, "formation_energy_ev_per_atom": -3.44, "static_dielectric_constant": 14.233, "refractive_index": 1.836, "tauc_gap_ev": 5.839, "bulk_modulus_gpa": 106.118, "shear_modulus_gpa": 43.16, "electronic_dielectric_constant": 3.299, "hse06_gap_between_levels_at_gamma_ev": 5.456, "failures": [], "structure_from_the_learned_potential": {"cubic_cell_side_angstrom": 10.976, "positions_angstrom": {"Al": [[9.547, 0.211, 10.062], [8.332, 4.612, 2.976], [6.802, 0.928, 2.284], [10.963, 5.08, 0.315], [5.266, 10.142, 10.969], [9.933, 1.999, 2.013], [7.864, 9.171, 1.135], [1.503, 10.326, 3.322], [2.926, 0.835, 0.673], [3.511, 8.578, 4.8], [0.536, 2.413, 10.47], [2.948, 8.753, 1.715], [7.624, 9.463, 6.108], [1.397, 3.841, 2.288], [6.377, 3.98, 5.632], [1.555, 6.068, 8.519], [4.855, 2.763, 0.48], [9.271, 10.827, 3.837], [8.086, 7.529, 3.849], [7.884, 6.231, 0.4], [5.849, 7.035, 5.694], [0.573, 1.784, 4.765], [1.283, 0.603, 8.63], [10.629, 3.727, 8.297], [5.566, 0.007, 5.061], [2.537, 0.102, 6.287]], "La": [[8.481, 1.439, 6.837], [7.937, 3.164, 10.605], [5.058, 5.459, 2.84], [5.195, 1.09, 8.269], [10.96, 8.205, 10.277], [3.906, 8.667, 8.094], [5.484, 4.902, 8.535], [10.903, 8.99, 6.8], [7.469, 8.18, 8.923], [9.42, 5.834, 6.299], [0.094, 7.339, 3.027], [3.468, 6.468, 10.914], [3.694, 2.265, 3.96], [2.329, 5.149, 5.657]], "O": [[8.385, 1.251, 9.26], [4.744, 4.126, 4.985], [3.135, 5.45, 8.1], [5.81, 9.922, 9.309], [5.804, 1.109, 3.705], [0.541, 2.269, 8.67], [4.123, 0.859, 5.892], [6.445, 7.031, 4.057], [1.623, 7.849, 8.433], [10.958, 10.465, 9.233], [2.448, 10.592, 1.855], [10.192, 1.45, 0.316], [6.399, 2.867, 6.993], [0.433, 5.305, 2.082], [0.517, 6.797, 5.317], [4.561, 4.588, 0.607], [9.917, 1.177, 4.874], [8.658, 8.54, 2.545], [5.113, 7.093, 9.199], [6.541, 10.378, 1.288], [5.562, 2.91, 9.78], [1.204, 3.586, 0.567], [2.3, 8.736, 3.506], [9.096, 6.035, 3.742], [9.661, 6.387, 0.404], [6.346, 8.328, 6.774], [7.433, 5.399, 9.874], [6.595, 5.597, 6.453], [7.788, 10.338, 4.576], [1.147, 5.95, 10.216], [3.868, 7.203, 2.072], [9.165, 3.532, 1.853], [10.239, 3.925, 10.039], [1.765, 1.1, 10.403], [1.524, 3.036, 5.474], [8.953, 9.715, 10.823], [7.14, 7.816, 0.301], [8.802, 9.961, 7.328], [0.478, 2.343, 2.946], [7.531, 3.877, 4.34], [1.439, 8.074, 1.054], [9.241, 3.632, 7.285], [1.897, 0.56, 4.501], [7.261, 5.347, 1.774], [4.07, 7.046, 5.518], [0.492, 5.079, 7.554], [8.641, 0.825, 2.46], [8.697, 8.055, 5.434], [0.852, 0.343, 6.844], [3.923, 9.037, 0.212], [4.506, 0.757, 10.866], [2.97, 0.072, 8.149], [9.685, 7.429, 8.178], [4.892, 9.516, 4.475], [6.391, 2.33, 1.314], [6.489, 10.955, 6.577], [10.786, 9.982, 3.455], [3.447, 2.268, 1.565], [2.711, 4.382, 3.29], [2.592, 9.306, 6.116]]}}, "structure_relaxed_by_dft": {"cubic_cell_side_angstrom": 10.964, "positions_angstrom": {"Al": [[9.519, 0.23, 10.006], [8.329, 4.573, 2.977], [6.816, 0.944, 2.308], [0.005, 5.108, 0.288], [5.251, 10.14, 0.024], [9.975, 1.984, 1.99], [7.862, 9.177, 1.132], [1.473, 10.341, 3.326], [2.908, 0.863, 0.706], [3.498, 8.557, 4.775], [0.545, 2.447, 10.461], [2.93, 8.752, 1.728], [7.595, 9.447, 6.087], [1.422, 3.794, 2.207], [6.348, 3.957, 5.621], [1.527, 6.112, 8.481], [4.865, 2.749, 0.482], [9.271, 10.842, 3.865], [8.069, 7.506, 3.823], [7.877, 6.228, 0.411], [5.831, 7.001, 5.679], [0.636, 1.539, 5.328], [1.303, 0.63, 8.656], [10.63, 3.735, 8.281], [5.562, 0.026, 5.045], [2.624, 0.043, 6.317]], "La": [[8.397, 1.442, 6.804], [7.943, 3.156, 10.609], [5.032, 5.42, 2.839], [5.196, 1.078, 8.284], [10.929, 8.228, 10.248], [3.897, 8.609, 8.119], [5.476, 4.887, 8.558], [10.852, 8.924, 6.742], [7.448, 8.183, 8.914], [9.376, 5.779, 6.251], [0.086, 7.316, 2.99], [3.431, 6.446, 10.922], [3.579, 2.245, 3.957], [2.304, 5.14, 5.626]], "O": [[8.338, 1.258, 9.208], [4.73, 4.106, 4.951], [3.133, 5.542, 8.079], [5.791, 9.915, 9.323], [5.781, 1.149, 3.706], [0.587, 2.301, 8.658], [4.142, 0.87, 5.924], [6.433, 6.999, 4.044], [1.579, 7.891, 8.404], [10.931, 10.489, 9.156], [2.458, 10.604, 1.887], [10.147, 1.475, 0.251], [6.367, 2.854, 6.99], [0.45, 5.284, 2.046], [0.491, 6.801, 5.311], [4.575, 4.587, 0.576], [9.944, 1.155, 4.945], [8.653, 8.515, 2.528], [5.135, 7.083, 9.224], [6.542, 10.385, 1.299], [5.557, 2.896, 9.767], [1.301, 3.68, 0.443], [2.274, 8.737, 3.504], [9.083, 6.011, 3.735], [9.655, 6.404, 0.402], [6.319, 8.296, 6.762], [7.433, 5.381, 9.871], [6.57, 5.57, 6.458], [7.761, 10.369, 4.572], [1.12, 6.021, 10.175], [3.814, 7.174, 2.089], [9.165, 3.509, 1.854], [10.229, 3.946, 10.016], [1.749, 1.1, 10.415], [1.551, 2.991, 5.522], [8.932, 9.729, 10.788], [7.145, 7.817, 0.297], [8.794, 9.951, 7.292], [0.59, 2.262, 2.712], [7.561, 3.858, 4.378], [1.402, 8.12, 1.051], [9.27, 3.594, 7.236], [1.923, 0.494, 4.57], [7.26, 5.332, 1.783], [4.059, 7.012, 5.463], [0.492, 5.085, 7.531], [8.662, 0.836, 2.477], [8.664, 8.049, 5.408], [0.914, 0.485, 6.809], [3.919, 9.023, 0.24], [4.492, 0.77, 10.881], [2.953, 0.032, 8.166], [9.66, 7.407, 8.124], [4.864, 9.528, 4.462], [6.404, 2.332, 1.315], [6.454, 10.907, 6.584], [10.761, 9.943, 3.526], [3.448, 2.311, 1.564], [2.686, 4.387, 3.284], [2.599, 9.256, 6.131]]}}, "run_times": ["melt and quench on the learned potential PET-MAD-S 1.6 (with VASP's single points, to correct its pressure), 6 runs (100 atoms): 4,801 to 5,242 s each on 4 vCPUs (AMD EPYC).", "r²SCAN+rVV10 relaxation in VASP, 6 runs (100 atoms): 450 to 1,632 s each on 16 vCPUs (AMD EPYC).", "r²SCAN response to a field in VASP, 4 runs (100 atoms): 1,415 to 2,348 s each on 16 vCPUs (AMD EPYC).", "r²SCAN+rVV10 force constants in VASP, 4 runs (100 atoms): 585 to 929 s each on 16 vCPUs (AMD EPYC, Intel Xeon).", "r²SCAN+rVV10 elastic constants in VASP, 6 runs (100 atoms): 993 to 2,954 s each on 16 vCPUs (AMD EPYC, Intel Xeon).", "HSE06 levels in VASP, 4 runs (100 atoms): 166 to 208 s each on 16 vCPUs (AMD EPYC).", "r²SCAN optical spectrum in VASP, 4 runs (100 atoms): 697 to 1,065 s each on 16 vCPUs (AMD EPYC).", "a step, with no result: 4,207 s on 16 vCPUs (AMD EPYC)."]}